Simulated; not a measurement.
{"formula": "K3V3O8", "space_group": "P-3m1", "property": "Raman spectrum", "method": {"name": "harmonic modes at Γ, from force constants by displacements in r²SCAN+U", "program": "The DFT code, with our own scripts for the modes and their symmetries", "known_error": "In our tests on 11 magnets with a gap, ten of them with a U, half of 62 measured Raman lines were met within 1.2%, and nine in ten within 3.8%."}, "notes": ["Only a few kinds of bond are examined in naming a mode's motion, so it may also stretch others.", "The magnetic order has less symmetry than the atoms, and the modes are averaged over its domains, so any splitting that it causes is left out.", "Scattering by magnons is left out.", "The remaining notes are on the crystal's structure and ground state.", "The measured crystal that matches it was made under high pressure, and may be only metastable at normal pressure.", "In our tests on oxides, the gap in r²SCAN with a U missed measured ones by 0.5 eV on average, and was about as often too wide as too narrow.", "r²SCAN+U can choose the wrong magnetic order, or give one to a crystal that really has none."], "caution": "Some of these results are doubtful; see the notes after them.", "structure": {"cell": {"a": 5.641, "c": 7.375}, "sites": [["K", "1a", 0, 0, 0], ["K", "2d", "1/3", "2/3", 0.3152], ["V", "1b", 0, 0, 0.5], ["V", "2d", "1/3", "2/3", 0.743], ["O", "2d", "1/3", "2/3", 0.9662], ["O", "6i", 0.1667, 0.8333, 0.6608]], "relaxed_in": "r²SCAN+U (U = 1 eV on V)", "starting_structure": "a measured one from the Crystallography Open Database"}, "values": {"lines_allowed_by_symmetry": 11, "strongest_line_cm-1": null, "strongest_line_percent_of_area": null, "strongest_line_efficiency_1e-9_per_cm_per_sr": null, "total_efficiency_1e-9_per_cm_per_sr": null, "lines": [{"frequency_cm-1": 61, "symmetry": "Eg", "kinetic_energy_and_motion": "O 68%, K 18%"}, {"frequency_cm-1": 127, "symmetry": "A1g", "kinetic_energy_and_motion": "K 76%, V 16%"}, {"frequency_cm-1": 143, "symmetry": "Eg", "kinetic_energy_and_motion": "O 62%, K 29%"}, {"frequency_cm-1": 185, "symmetry": "Eg", "kinetic_energy_and_motion": "K 52%, O 33%"}, {"frequency_cm-1": 235, "symmetry": "A1g", "kinetic_energy_and_motion": "V 40%, O 38%, K 22%"}, {"frequency_cm-1": 345, "symmetry": "Eg", "kinetic_energy_and_motion": "O 92%"}, {"frequency_cm-1": 387, "symmetry": "Eg", "kinetic_energy_and_motion": "O 85%"}, {"frequency_cm-1": 394, "symmetry": "A1g", "kinetic_energy_and_motion": "O 86%"}, {"frequency_cm-1": 687, "symmetry": "Eg", "kinetic_energy_and_motion": "O 60%, V 39%; stretches V–O"}, {"frequency_cm-1": 876, "symmetry": "A1g", "kinetic_energy_and_motion": "O 98%; stretches V–O"}, {"frequency_cm-1": 967, "symmetry": "A1g", "kinetic_energy_and_motion": "O 71%, V 29%; stretches V–O"}], "optical_modes_by_where_symmetry_allows_them": {"Raman": "5A1g + 6Eg", "infrared": "6A2u + 7Eu", "neither Raman nor infrared": "A1u + A2g"}}, "ground_state": {"method": "r²SCAN+U", "program": "dft", "energy_above_hull_meV_per_atom": 0, "magnetic_order": "antiferromagnetic"}, "notes_on_the_results": {"notes": ["The lines' areas aren't calculated. The DFT code gives a magnet's only in a GGA, and in PBEsol without a U this one has no gap, or almost none.", "Its harmonic spectrum, by frozen waves, has a mode of 19i cm⁻¹ at A, so the crystal may distort at 0 K, and all of this is for the undistorted structure."]}, "run_times": {"this_property": ["r²SCAN+U finite-difference Γ-point phonons with their ground state (28 atoms, 72 k-points, spin-polarised): 18 min on 16 vCPUs (AMD EPYC).", "PBEsol single point (28 atoms, 24 k-points, spin-polarised): 22 s on 4 vCPUs (Intel Xeon).", "Together these used 4.8 vCPU-hours."]}}